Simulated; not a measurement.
{"formula": "Nb3Fe4Ge4", "space_group": "Immm", "property": "magnetic ground state among collinear orders", "method": {"name": "r²SCAN", "program": "dft", "known_error": "On metals of V to Ni other than oxides and halides in our tests, it told rightly whether a magnet has a net moment or is an antiferromagnet in 82 of 96, made strong magnets' net moments 14% too large on average, and gave moments to 13 of 22 that have no magnetic order. Its competing phases and elements may have used any of our builds. Put on one zero, their energies agreed within 0.13 meV per atom in nine of ten, but about one magnetic run in fifty ended in another state."}, "notes": ["The moments are spins alone, and a site's is that within a sphere whose radius is about 0.4 of its atom's shortest bond.", "r²SCAN puts the magnetic metals Cr, Fe and Co too low in energy beside many of their compounds, so one that has been made can seem unstable, most of all where that element is among its competing phases.", "Plain r²SCAN's moments in the antiferromagnetic metals that we tested were about right where the measured ones are large, but 1 to 2 μB too high where those are about 2 μB or less. Plain r²SCAN also gives moments, small or large, to many metals that have no magnetic order."], "caution": "Some of these results are doubtful; see the notes after them.", "structure": {"cell": {"a": 3.58, "b": 7.017, "c": 12.903}, "sites": [["Nb", "2a", 0, 0, 0], ["Nb", "4j", 0.5, 0, 0.3837], ["Fe", "8l", 0, 0.2909, 0.3232], ["Ge", "4h", 0, 0.2061, 0.5], ["Ge", "4i", 0, 0, 0.218]], "relaxed_in": "r²SCAN", "starting_structure": "a calculated one from the Alexandria database"}, "values": {"magnetic_order": "antiferromagnetic", "kind_of_order_is_decided_in_this_method": true, "net_moment_μB_per_formula_unit": 0.0, "site_moments_μB": {"Fe": [2.48, -2.48]}, "list_of_orders": [{"order": "the ground state's order (spins opposed in none of the Fe–Fe pairs at 2.68 Å, all at 2.82 Å, none at 4.54 Å and all at 4.58 Å)", "energy_meV_per_magnetic_atom": -28}, {"order": "spins opposed in none of the Fe–Fe pairs at 2.68 Å, all at 2.82 Å, all at 4.54 Å and all at 4.58 Å", "energy_meV_per_magnetic_atom": -24}, {"order": "parallel spins", "energy_meV_per_magnetic_atom": 0}, {"order": "spins opposed in none of the Fe–Fe pairs at 2.68 Å, none at 2.82 Å, all at 4.54 Å and none at 4.58 Å", "energy_meV_per_magnetic_atom": 6.7}, {"order": "spins opposed in all of the Fe–Fe pairs at 2.68 Å, all at 2.82 Å, none at 4.54 Å and all at 4.58 Å", "energy_meV_per_magnetic_atom": 91}]}, "ground_state": {"method": "r²SCAN", "program": "dft", "energy_above_hull_meV_per_atom": 123}, "notes_on_the_results": {"notes": ["By their coarse meshes of k-points, the list's energies can be several meV off.", "Spins are parallel out to 2.66 Å, and opposed in all of the Fe–Fe pairs at 2.93 Å and in none at 3.58 Å. The spins form alternating (010) layers, 3.5 Å apart.", "This is the lowest state found from 18 collinear starts. The list's distances and energies, per Fe, are from rougher runs with fewer k-points, on the structure relaxed from parallel spins. With the two compared states relaxed and with the full k-points, this state lies 44 meV per Fe below parallel spins. The list leaves out further states, from +42 up."]}}